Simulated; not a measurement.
{"material": "amorphous SiO₂/largely crystalline HfO₂ with an oxide layer of 75% Y and 25% La", "family": "dipole layers between amorphous silica and largely crystalline hafnia", "design": {"dopant": "Y", "codopant": "La", "share": 25}, "added_cations_1e14_per_cm2": {"La": 1.81, "Y": 5.44}, "method": "Learned potentials made this structure. NEP89 quenched the two films, and PET-MAD relaxed them, and then, with every mass set to 25 u, melted the middle of the stack at 5000 K, held it at 3200 K for 4.5 ps, cooled it to 1400 K in 9 ps and then to 100 K, and relaxed it. r²SCAN at 500 eV (PAW, Γ point, dipole correction) then relaxed it for up to 12 steps, towards 0.12 eV/Å. Atoms tagged 0 stayed where the potentials put them, and those tagged 2 moved as one body. The undoped stacks' and crystalline oxides' values were calculated beforehand in the DFT code, with the same PAW files. A threshold shift is the vacuum step of a blank, which is the same stack with a layer of HfO₂, less this stack's.", "check_against_measurements": "This method missed its check: for six elements, differences between mean shifts were 0.32 V off, where 0.25 was allowed and predicting no change gives 0.44. That supports a large change's direction, and not its size. The other quantities are unchecked. Measured with Y alone, in other stacks: −0.14 V for 0.1 nm of its oxide, and −0.22 V for 0.7 nm (Zheng et al., IEEE Transactions on Electron Devices, 2022).", "limits": "There is no silicon channel, gate metal or fixed charge, and the layer was put at the interface by hand. The potentials have no explicit long-range electrostatics. PET-MAD's energies favour large dipoles more than r²SCAN's do, so it probably exaggerates differences between layers. The slab's free faces can set its gap. The melt's height is fixed by an assumed volume for each oxide, which the added thickness mostly repeats.", "note": "This is one small glass. Its step scatters from glass to glass by 0.6 to 1.2 V, depending on the layer, so only the mean of many is a prediction. A state's shares are as the DFT code divides it among the atoms, and another division would give other shares.", "zero_of_the_shifts": "The blank only adds HfO₂ to HfO₂, which should shift nothing, yet its vacuum step lies 0.26 ± 0.05 V from that of the stack with no layer, for an unknown cause. So the zero of these shifts is unsure by about that much, and those from the blank were mostly more negative than the measured ones.", "threshold_shift_of_all_cells_V": {"mean": -0.357, "standard_error": 0.072, "cells": 128, "mean_from_the_stack_with_no_layer": -0.092}, "r2SCAN": {"vacuum_step_hafnia_less_silica_eV": -0.956, "slab_gap_eV": 4.092, "highest_filled_state_shares": {"O": 0.95, "Si": 0.01, "Hf": 0.01, "La": 0.0, "Y": 0.03}, "lowest_empty_state_shares": {"O": 0.4, "Si": 0.0, "Hf": 0.6, "La": 0.0, "Y": 0.0}, "threshold_shift_V": -0.67, "largest_force_left_eV_per_angstrom": 0.102, "dopants": {"La": {"effective_coordination_number": 6.15, "oxygen_bond_angstrom": 2.477, "share_of_its_oxygens_on_Si": 0.36, "share_of_its_oxygens_on_Hf": 0.73}, "Y": {"effective_coordination_number": 5.04, "oxygen_bond_angstrom": 2.253, "share_of_its_oxygens_on_Si": 0.54, "share_of_its_oxygens_on_Hf": 0.58}}, "Si_O_Si_bridges": 40, "oxygens_on_one_Si": 16, "O_O_bonds": 0}, "structure_from_the_learned_potentials": {"cell_angstrom": [10.5, 10.5, 30.0], "elements": "O Si O O O O O O O O O O O Si Si Si O O Si Si O O O O Si Si O Si Si O Si O Si O O O O Si O Si Si O O O Si O O O O O Si O O O O O O O Si O Si O Si O O Si Si Si Si O O O O Hf O O O Hf O O O Hf O O Hf O O Hf Hf O O Hf O O O O Hf O O O O Hf Hf O Hf O Hf Hf O Hf O O O Hf O O Hf O O Hf O O O Hf Hf O Hf O O O O Hf Hf O O Hf O O O O O Hf O O O O O La Y O O O O Y O O Y Y La Y O Y O O", "tags": "10011000111011110011001000001110011011000111110101101001111000011100110012112122211122112221111112212122222121121222112122112111221221122111222111111111111111111111", "positions_angstrom": [[8.547, 0.297, 11.855], [8.002, 7.991, 6.38], [7.133, 3.147, 7.751], [8.092, 6.378, 9.79], [2.688, 0.24, 10.207], [8.863, 3.274, 5.844], [6.727, 7.056, 5.994], [1.797, 2.548, 8.83], [1.643, 7.417, 13.487], [8.801, 2.747, 10.818], [5.03, 7.196, 12.303], [3.029, 1.208, 6.916], [2.887, 2.499, 11.448], [8.741, 9.207, 11.671], [1.936, 6.671, 14.938], [5.791, 8.297, 11.38], [7.755, 9.486, 5.719], [6.931, 1.698, 5.494], [4.706, 5.658, 11.895], [7.238, 3.422, 15.62], [6.109, 5.636, 8.126], [7.339, 0.576, 7.855], [0.397, 3.995, 10.608], [2.779, 5.827, 8.732], [5.842, 5.8, 6.539], [6.678, 1.872, 8.622], [9.803, 2.257, 8.299], [6.895, 0.259, 6.296], [3.708, 9.548, 9.977], [5.854, 7.622, 9.885], [0.407, 7.178, 12.431], [10.271, 7.116, 8.512], [10.006, 3.238, 6.981], [7.271, 8.574, 11.92], [4.452, 4.65, 13.101], [5.298, 10.439, 6.298], [3.211, 5.658, 11.195], [7.758, 1.646, 11.443], [10.113, 4.796, 7.427], [2.876, 5.554, 7.132], [8.895, 7.682, 9.17], [6.744, 1.561, 10.194], [0.839, 7.122, 16.037], [7.772, 7.261, 16.604], [2.068, 1.711, 10.297], [3.533, 6.78, 15.307], [8.03, 8.326, 7.965], [6.388, 8.111, 14.5], [1.516, 6.285, 6.547], [9.906, 8.466, 12.516], [7.483, 8.482, 15.572], [4.183, 9.732, 8.464], [7.081, 2.391, 12.681], [0.881, 2.665, 6.332], [4.234, 6.1, 6.409], [0.489, 1.41, 10.57], [4.889, 9.622, 11.114], [3.042, 8.1, 10.056], [2.426, 6.631, 10.125], [3.01, 3.944, 6.939], [10.464, 6.344, 7.088], [6.355, 4.455, 5.724], [4.367, 0.51, 7.502], [1.019, 6.882, 10.92], [8.893, 9.259, 15.242], [6.481, 6.158, 9.602], [2.219, 2.569, 7.25], [7.271, 3.165, 6.138], [10.211, 2.694, 9.923], [9.178, 8.896, 10.15], [9.401, 7.14, 6.082], [5.075, 1.674, 8.404], [5.688, 9.773, 18.898], [9.184, 10.152, 24.078], [3.274, 9.346, 17.158], [0.662, 10.256, 19.818], [5.684, 8.688, 22.684], [9.393, 6.197, 20.305], [2.184, 0.911, 22.498], [2.185, 3.437, 22.686], [7.434, 0.946, 24.453], [5.508, 6.14, 20.343], [9.134, 1.943, 18.689], [0.178, 3.013, 13.551], [7.433, 7.57, 22.974], [3.932, 6.196, 24.445], [3.069, 2.87, 14.552], [4.002, 8.672, 18.871], [2.184, 10.154, 24.079], [3.935, 9.004, 24.505], [9.182, 0.906, 22.495], [5.749, 0.631, 20.33], [7.584, 9.993, 20.497], [5.669, 1.977, 18.746], [3.955, 7.448, 20.872], [7.444, 6.976, 20.64], [8.745, 0.356, 16.444], [3.934, 0.946, 24.449], [2.184, 8.687, 22.687], [2.221, 7.576, 18.841], [5.685, 6.163, 22.492], [0.251, 3.286, 19.031], [3.934, 2.321, 22.978], [9.184, 3.432, 22.689], [5.684, 4.905, 24.074], [7.431, 3.756, 24.504], [3.932, 7.572, 22.976], [7.404, 3.132, 18.983], [7.433, 9.004, 24.501], [3.924, 4.567, 15.293], [4.01, 2.136, 20.835], [0.435, 3.753, 24.504], [5.984, 4.366, 19.645], [5.685, 10.155, 24.078], [9.186, 8.683, 22.686], [0.431, 6.194, 24.454], [9.247, 0.537, 20.201], [3.637, 5.006, 20.074], [9.187, 6.156, 22.493], [2.162, 0.963, 20.414], [2.178, 6.16, 22.495], [3.934, 3.755, 24.504], [8.912, 4.456, 19.382], [2.15, 6.372, 20.38], [0.433, 7.566, 22.979], [4.522, 0.236, 14.116], [4.108, 3.358, 19.027], [0.296, 3.756, 17.103], [0.434, 9.003, 24.505], [7.433, 6.197, 24.445], [5.428, 7.193, 18.669], [2.184, 4.904, 24.077], [7.433, 2.319, 22.979], [0.423, 7.376, 20.945], [0.747, 4.994, 19.95], [0.434, 2.318, 22.978], [5.684, 3.438, 22.683], [9.489, 7.17, 18.614], [6.79, 9.649, 16.543], [0.326, 2.113, 20.835], [5.686, 0.912, 22.497], [9.184, 4.903, 24.078], [0.432, 0.944, 24.449], [9.04, 9.94, 18.246], [10.195, 5.801, 12.851], [0.204, 0.67, 16.269], [7.374, 3.992, 17.139], [0.788, 8.976, 17.611], [1.058, 2.524, 15.455], [3.655, 10.158, 20.24], [2.187, 2.406, 18.932], [1.875, 5.039, 14.699], [7.432, 2.046, 20.781], [1.752, 4.111, 12.461], [3.808, 4.097, 17.191], [5.702, 3.452, 15.087], [7.418, 8.456, 18.644], [4.798, 2.086, 13.333], [9.384, 5.682, 16.63], [8.978, 4.029, 12.797], [8.207, 4.44, 14.783], [4.655, 9.095, 15.353], [5.869, 5.198, 10.797], [7.864, 1.928, 15.637]]}, "structure_after_r2SCAN": {"cell_angstrom": [10.5, 10.5, 30.0], "elements": "O Si O O O O O O O O O O O Si Si Si O O Si Si O O O O Si Si O Si Si O Si O Si O O O O Si O Si Si O O O Si O O O O O Si O O O O O O O Si O Si O Si O O Si Si Si Si O O O O Hf O O O Hf O O O Hf O O Hf O O Hf Hf O O Hf O O O O Hf O O O O Hf Hf O Hf O Hf Hf O Hf O O O Hf O O Hf O O Hf O O O Hf Hf O Hf O O O O Hf Hf O O Hf O O O O O Hf O O O O O La Y O O O O Y O O Y Y La Y O Y O O", "tags": "10011000111011110011001000001110011011000111110101101001111000011100110012112122211122112221111112212122222121121222112122112111221221122111222111111111111111111111", "positions_angstrom": [[8.516, 0.329, 11.854], [8.002, 7.991, 6.38], [7.133, 3.147, 7.751], [8.097, 6.377, 9.794], [2.702, 0.274, 10.212], [8.863, 3.274, 5.844], [6.727, 7.056, 5.994], [1.797, 2.548, 8.83], [1.684, 7.53, 13.363], [8.776, 2.747, 10.787], [5.021, 7.214, 12.245], [3.029, 1.208, 6.916], [2.886, 2.559, 11.421], [8.739, 9.247, 11.65], [1.904, 6.796, 14.826], [5.803, 8.318, 11.356], [7.755, 9.486, 5.719], [6.931, 1.698, 5.494], [4.685, 5.691, 11.834], [7.149, 3.565, 15.463], [6.109, 5.636, 8.126], [7.339, 0.576, 7.855], [0.341, 4.038, 10.578], [2.779, 5.827, 8.732], [5.842, 5.8, 6.539], [6.678, 1.872, 8.622], [9.803, 2.257, 8.299], [6.895, 0.259, 6.296], [3.705, 9.567, 9.978], [5.873, 7.649, 9.854], [0.414, 7.253, 12.371], [10.271, 7.116, 8.512], [10.006, 3.238, 6.981], [7.29, 8.571, 11.883], [4.45, 4.695, 13.04], [5.298, 10.439, 6.298], [3.181, 5.696, 11.169], [7.725, 1.672, 11.44], [10.113, 4.796, 7.427], [2.876, 5.554, 7.132], [8.895, 7.682, 9.17], [6.73, 1.548, 10.184], [0.767, 7.275, 15.865], [7.674, 7.445, 16.405], [2.069, 1.737, 10.297], [3.488, 6.892, 15.233], [8.03, 8.326, 7.965], [6.228, 8.299, 14.343], [1.516, 6.285, 6.547], [9.927, 8.54, 12.48], [7.36, 8.662, 15.378], [4.183, 9.732, 8.464], [7.016, 2.458, 12.624], [0.881, 2.665, 6.332], [4.234, 6.1, 6.409], [0.493, 1.449, 10.587], [4.897, 9.637, 11.095], [3.026, 8.125, 10.039], [2.403, 6.662, 10.096], [3.01, 3.944, 6.939], [10.464, 6.344, 7.088], [6.355, 4.455, 5.724], [4.367, 0.51, 7.502], [0.986, 6.914, 10.859], [8.759, 9.43, 14.996], [6.484, 6.178, 9.588], [2.219, 2.569, 7.25], [7.271, 3.165, 6.138], [10.194, 2.708, 9.915], [9.17, 8.918, 10.128], [9.401, 7.14, 6.082], [5.075, 1.674, 8.404], [5.599, 9.946, 18.731], [9.1, 10.354, 23.884], [3.148, 9.554, 17.037], [0.573, 10.445, 19.645], [5.6, 8.89, 22.491], [9.311, 6.391, 20.109], [2.1, 1.113, 22.304], [2.101, 3.639, 22.493], [7.35, 1.148, 24.26], [5.423, 6.328, 20.151], [9.042, 2.121, 18.502], [0.092, 3.13, 13.486], [7.349, 7.772, 22.781], [3.848, 6.398, 24.252], [2.963, 3.008, 14.399], [3.906, 8.858, 18.731], [2.1, 10.356, 23.886], [3.851, 9.206, 24.312], [9.098, 1.108, 22.302], [5.663, 0.814, 20.144], [7.495, 10.188, 20.318], [5.589, 2.154, 18.567], [3.869, 7.651, 20.681], [7.36, 7.172, 20.441], [8.664, 0.495, 16.254], [3.85, 1.148, 24.256], [2.1, 8.889, 22.494], [2.162, 7.708, 18.64], [5.601, 6.365, 22.299], [0.149, 3.478, 18.859], [3.85, 2.523, 22.785], [9.1, 3.634, 22.496], [5.6, 5.107, 23.881], [7.347, 3.958, 24.311], [3.848, 7.774, 22.783], [7.322, 3.316, 18.803], [7.349, 9.206, 24.308], [3.862, 4.689, 15.174], [3.915, 2.33, 20.653], [0.351, 3.955, 24.311], [5.903, 4.556, 19.454], [5.601, 10.357, 23.884], [9.102, 8.885, 22.493], [0.347, 6.396, 24.261], [9.151, 0.725, 20.02], [3.566, 5.193, 19.917], [9.103, 6.358, 22.3], [2.067, 1.161, 20.228], [2.094, 6.362, 22.302], [3.85, 3.957, 24.311], [8.819, 4.627, 19.241], [2.063, 6.544, 20.199], [0.349, 7.768, 22.786], [4.327, 0.346, 13.984], [4.033, 3.538, 18.885], [0.166, 3.923, 16.929], [0.35, 9.205, 24.312], [7.349, 6.399, 24.252], [5.33, 7.376, 18.482], [2.1, 5.106, 23.884], [7.349, 2.521, 22.786], [0.342, 7.574, 20.747], [0.659, 5.19, 19.75], [0.35, 2.52, 22.785], [5.6, 3.64, 22.49], [9.403, 7.327, 18.4], [6.708, 9.829, 16.374], [0.236, 2.308, 20.647], [5.602, 1.114, 22.304], [9.1, 5.105, 23.885], [0.348, 1.146, 24.256], [8.944, 10.111, 18.064], [10.198, 5.894, 12.828], [0.129, 0.772, 16.114], [7.322, 4.182, 16.96], [0.678, 9.109, 17.481], [0.997, 2.63, 15.371], [3.566, 10.362, 20.071], [2.089, 2.602, 18.752], [1.83, 5.172, 14.591], [7.353, 2.236, 20.596], [1.714, 4.167, 12.44], [3.694, 4.234, 17.054], [5.594, 3.504, 15.016], [7.321, 8.625, 18.445], [4.698, 2.177, 13.214], [9.291, 5.85, 16.397], [8.933, 4.157, 12.656], [8.046, 4.595, 14.57], [4.508, 9.255, 15.249], [5.849, 5.21, 10.755], [7.827, 2.099, 15.488]]}, "run_times": ["melt and quench of 2 cells with the learned potential PET-MAD, 64 runs (164 atoms): 2,254 to 5,238 s each on 4 vCPUs (AMD EPYC, Intel Xeon).", "r²SCAN relaxation, 128 runs (164 atoms): 128 to 759 s each on 16 vCPUs (AMD EPYC, Intel Xeon).", "HSE06 single point, 4 runs (164 atoms): 476 to 512 s each on 16 vCPUs (AMD EPYC)."]}